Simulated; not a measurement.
{"formula": "Ag2HfIn", "space_group": "Fm-3m", "property": "relaxed structure and formation energy", "method": {"name": "r²SCAN", "program": "dft", "known_error": "On alloys and other crystals with few anions or none in our tests, it missed measured formation enthalpies by 0.05 eV per atom and volumes by 1.5% on average. Its competing phases and elements may have used any of our builds. Put on one zero, their energies agreed within 0.13 meV per atom in nine of ten, but about one magnetic run in fifty ended in another state."}, "notes": ["A learned potential took the relaxation's first steps, and DFT finished it. No distortion of lower symmetry was looked for, except any that an order of spins or orbitals brings, so the crystal may be unstable against one.", "The values with spin–orbit coupling rest on a further run, with no atom moved. All the others leave it out.", "The hull is built from a list of measured and predicted phases of these elements, in the same method. Most of those were relaxed by a learned potential and then loosely by DFT, which in a few left the potential's cell as it was.", "In our tests the cohesive energies of 22 transition metals missed by 0.4 eV per atom on average, and a compound carries its elements' errors in proportion.", "The states at the Fermi level are averaged over about 0.1 eV.", "The formation energy is relative to fcc Ag, hcp Hf and tetragonal In.", "Our list of phases has no other structure of this formula, so none was compared."], "values": {"formation_energy_eV_per_atom": -0.048, "energy_above_hull_meV_per_atom": 80, "cohesive_energy_eV_per_atom": 3.67, "band_gap_eV": 0.0, "states_at_fermi_level_per_eV_per_atom": 0.33, "unenhanced_sommerfeld_coefficient_mJ_per_K2_per_mol_of_atoms": 0.78, "density_g_per_cm3": 11.13, "volume_Å3_per_atom": 18.99, "magnetic_order": "none", "formation_energy_with_spin_orbit_eV_per_atom": -0.048, "band_gap_with_spin_orbit_eV": 0.0, "states_at_fermi_level_with_spin_orbit_per_eV_per_atom": 0.34, "dimensions_of_bonding": 3, "is_polar": false, "nearest_neighbours_Å": {"Ag–Hf": 2.91, "Ag–In": 2.91}, "neighbours": {"Ag": "4 In at 2.91 Å, 4 Hf at 2.91 Å and 6 Ag at 3.36 Å", "Hf": "8 Ag at 2.91 Å and 6 In at 3.36 Å", "In": "8 Ag at 2.91 Å and 6 Hf at 3.36 Å"}, "lowest_mixture_of_other_formulas": [{"formula": "HfIn", "space_group": "P4/mmm", "share_of_atoms": 0.5, "formation_energy_eV_per_atom": -0.257, "structure_is_by_analogy": true}, {"formula": "Ag", "share_of_atoms": 0.5}], "energy_above_that_mixture_meV_per_atom": 80}, "structure": {"cell": {"a": 6.723}, "sites": [["Ag", "8c", 0.25, 0.25, 0.25], ["Hf", "4a", 0, 0, 0], ["In", "4b", 0.5, 0.5, 0.5]], "relaxed_in": "r²SCAN", "before_relaxation": {"source": "a calculated one from the Alexandria database", "space_group": "Fm-3m", "cell": {"a": 6.776}, "sites": [["Ag", "8c", 0.25, 0.25, 0.25], ["Hf", "4a", 0, 0, 0], ["In", "4b", 0.5, 0.5, 0.5]]}}, "notes_on_the_results": {"notes": ["The relaxed crystal is itself among the listed phases, one built by analogy with a form of Cu₂HfIn.", "No lower state came from starting with parallel spins."]}, "run_times": {"relaxation_and_ground_state": ["The learned potential PET-MAD, first guess at the structure, which DFT may not use (4 atoms): 11 s on 4 vCPUs (AMD EPYC).", "r²SCAN single point, 4 runs (4 atoms): from 3 s to 5 s (both of those: 432 k-points, spin-polarised, light settings) on 4 vCPUs (AMD EPYC), summing to 15 s.", "r²SCAN relaxation, 2 runs (4 atoms): 5 s (8×8×8 k-mesh, 4 steps) and 6 s (14×14×14 k-mesh, 2 steps) on 4 vCPUs (AMD EPYC).", "r²SCAN single point with band energies (4 atoms, 8×8×8 k-mesh, bands at 108 k-points): 5 s on 4 vCPUs (AMD EPYC).", "r²SCAN single point with density of states (4 atoms, 12×12×12 k-mesh): 6 s on 4 vCPUs (AMD EPYC).", "r²SCAN+SOC single point with density of states (4 atoms, 12×12×12 k-mesh): 11 s on 16 vCPUs (Intel Xeon).", "Together these used 6.1 vCPU-minutes."]}}